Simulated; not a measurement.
{"formula": "IrAuSn2", "space_group": "P-3m1", "property": "Mössbauer parameters", "of": {"nucleus": "119Sn"}, "method": {"name": "r²SCAN", "program": "dft", "known_error": "In our tests its isomer shifts missed 27 measured ones by 0.12 mm/s on average, and its splittings were typically a quarter off, and too large for tin(II)."}, "notes": ["The parameters are for atoms at rest. Velocities are for the γ ray of 23.87 keV. The splitting has the sign of eQVzz, for the excited level's tabulated quadrupole moment Q of −132 mb (Stone, IAEA, INDC(NDS)-0833, 2021).", "The isomer shift is against CaSnO₃ or SnO₂, from the density at the nucleus by a straight line that is fitted to the measured shifts of 27 sites. How well it ranks similar crystals hasn't been tested.", "Spin–orbit coupling is left out, which can move the gradients at and beside Ir, Au and Sn. In our tests it moved some heavy elements' by next to nothing, and Bi's in Bi₂Se₃ by over half."], "structure": {"cell": {"a": 4.194, "c": 5.506}, "sites": [["Ir", "1a", 0, 0, 0], ["Au", "1b", 0, 0, 0.5], ["Sn", "2d", "1/3", "2/3", 0.2186]], "relaxed_in": "r²SCAN", "starting_structure": "a calculated one from the Open Quantum Materials Database"}, "values": {"sites": {"Sn": {"isomer_shift_mm_per_s": 1.81, "quadrupole_splitting_mm_per_s": -0.79, "Vzz_1e21_V_per_m2": 9.56, "asymmetry": 0, "Vzz_axis": "along c"}}}, "ground_state": {"method": "r²SCAN", "program": "dft", "energy_above_hull_meV_per_atom": 4, "magnetic_order": "none"}, "notes_on_the_results": {"notes": ["By Löwdin's projections, Sn's valence shell holds 1.52 s and 2.62 p electrons, of which the p orbital along the axis of Vzz holds 0.82 electrons, and the two across it 0.90 each on average. These counts move charge from anions to cations, so they compare only between sites with like neighbours, and to about 0.03 electron. In our tests an imbalance of under 0.2 electron followed the gradient poorly. In a few test crystals an s electron was worth about +3.6 mm/s of shift, and a p electron −0.4."]}, "run_times": {"this_property": ["r²SCAN single point with electric field gradients, 2 runs (4 atoms): 12 s (6,000 k-points) and 19 s (13,122 k-points) on 16 vCPUs (AMD EPYC).", "r²SCAN single point (4 atoms, 2,916 k-points): 31 s on 4 vCPUs (AMD EPYC).", "Together these used 10 vCPU-minutes."]}}